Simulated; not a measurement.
{"material": "amorphous Sc₂Sn₂O₇ on Si", "family": "amorphous insulators on silicon, germanium and other cubic channels", "design": {"channel": "Si", "host": "Sc", "guest": "Sn", "share": 0.5, "nitrogen": 0}, "what": "one periodic stack of amorphous Sc₂Sn₂O₇ and Si(001), with two interfaces", "formula": "Sc22Sn22O93Si88", "method": "A stack is periodic, with two abrupt interfaces on Si(001), and has no native oxide, interlayer, hydrogen or fixed charge. The insulator has just enough extra anions to take the electrons of the faces' cut bonds. The insulator was melted and quenched between the faces by the learned potential PET-MAD, with every mass set to 25 u, under restraints that keep the channel whole, its back bonds free of anions, the anions apart and the film unpolarised. Then r²SCAN relaxed it for up to about eight steps at one k-point, with the channel's inner planes held, and lined up the two sides by the potentials at their atoms. The insulator's edges are medians over 6 cells of the glass alone, which PET-MAD quenched and r²SCAN relaxed. They are from PBE0 with 1/ε∞ of exact exchange, in one snapshot of PET-MAD's zero-point and 300 K vibrations. The channel's edges are HSE06's at r²SCAN's lattice, with the valence edge raised as spin–orbit coupling raises r²SCAN's. The code is our DFT code, but for the channel's lattice and spin–orbit shift and the glass's ε∞, which are VASP's.", "check_against_measurements": {"summary": "This method failed its check, against internal photoemission from one group on 12 channels and photoemission from seven groups on silicon. Between channels, a change in the insulator's conduction edge over the channel's valence edge was 0.68 eV off (root mean square), where 0.5 was allowed and predicting no change gives 0.70. A change of insulator was 0.69 eV off for electrons, against 0.64, and 0.87 for holes, against 0.92. Without silica, both were about twice as far off as predicting no change. Against internal photoemission, the conduction edges of insulators other than silica lay 0.5 eV too low on silicon, on average, and 0.5 eV too high on germanium. Barriers for holes were 0.7 eV too high on average, and Al₂O₃'s and HfO₂'s on silicon 0.9 to 2.3 eV too high. Nine of the alloy channels weren't compared, SiGe among them. The channel's gap, which the barrier for electrons subtracts, is unchecked, as are the density, the permittivity and the bonds.", "properties": {}}, "caveats": ["The potential feels no long-range field, and it sets where the ions near the interface end up, and so the interface's dipole. Melting eight pairs again in r²SCAN moved their mean barriers by up to 0.7 eV, and the standard errors leave that out.", "A stack has a gap if r²SCAN gives it over 0.3 eV at its one k-point. The others are averaged in, and the mean is unsound if they are the majority.", "By our own rule, a cell is partly crystallised if its cations' strongest Bragg peak is over half a perfect crystal's. Glassy ones have 0.15 to 0.4 of it, and some lie between.", "The hybrid's gaps of these glasses can miss those of real films by about 2 eV either way. Silica's is 9.9 eV against a measured 8.9 (Afanas'ev and Stesmans, 2000)."], "against_photoemission": "This very pair wasn't compared. In the check's LaScO₃ on Si, the insulator's conduction edge over the channel's valence edge is 0.18 eV below one group's measured value, and the barrier for holes is within 0.1 eV of what follows from that group's gap of the insulator. In the check's Sc₂O₃ on Si, the insulator's conduction edge over the channel's valence edge is 0.33 eV below one group's measured value, and the barrier for holes is 0.51 eV above what follows from that group's gap of the insulator. This design may miss by another amount.", "this_stack": {"electron_barrier_ev": 0.158, "hole_barrier_ev": 2.944, "r2scan_gap_at_one_k_point_ev": 0.339}, "mean_of_all_stacks": {"electron_barrier_ev": null, "hole_barrier_ev": null, "percent_with_a_gap": 40.0}, "partly_crystallised": false, "strongest_bragg_peak_of_the_cations": 0.394, "mean_atom_of_the_channel_faces": {"bonds_to_insulator_anions": 2.125, "bonds_to_insulator_cations": 0.062, "bonds_along_the_face": 0.0, "share_with_under_four_bonds": 0.0}, "largest_force_left_ev_angstrom": 0.318, "quench_ps": 14.7, "structure_from_learned_potential": {"lattice_angstrom": [[10.88, 0.0, 0.0], [0.0, 10.88, 0.0], [0.0, 0.0, 31.953]], "sites_fractional": [["Si", 0.9675, 0.9735, 0.4273], ["Si", 0.2635, 0.2667, 0.4231], ["Si", 0.0246, 0.4944, 0.4266], ["Si", 0.2123, 0.7207, 0.4298], ["Si", 0.5173, 0.0116, 0.4311], ["Si", 0.7433, 0.2014, 0.4383], ["Si", 0.4526, 0.488, 0.4246], ["Si", 0.7757, 0.7494, 0.4275], ["Si", 0.1284, 0.3706, 0.3784], ["Si", 0.3801, 0.1204, 0.3852], ["Si", 0.1185, 0.8715, 0.3863], ["Si", 0.3563, 0.6306, 0.3826], ["Si", 0.6091, 0.3907, 0.3846], ["Si", 0.8664, 0.1179, 0.3845], ["Si", 0.6249, 0.866, 0.3877], ["Si", 0.8821, 0.6126, 0.3839], ["Si", 0.9942, 0.2448, 0.3412], ["Si", 0.2485, 0.9975, 0.3432], ["Si", 0.9987, 0.7472, 0.3412], ["Si", 0.248, 0.5002, 0.3381], ["Si", 0.4996, 0.2477, 0.3414], ["Si", 0.7432, 0.9932, 0.3415], ["Si", 0.4971, 0.7489, 0.3427], ["Si", 0.7481, 0.5001, 0.341], ["Si", 0.125, 0.125, 0.2979], ["Si", 0.375, 0.375, 0.2979], ["Si", 0.125, 0.625, 0.2979], ["Si", 0.375, 0.875, 0.2979], ["Si", 0.625, 0.125, 0.2979], ["Si", 0.875, 0.375, 0.2979], ["Si", 0.625, 0.625, 0.2979], ["Si", 0.875, 0.875, 0.2979], ["Si", 0.0, 0.0, 0.2554], ["Si", 0.25, 0.25, 0.2554], ["Si", 0.0, 0.5, 0.2554], ["Si", 0.25, 0.75, 0.2554], ["Si", 0.5, 0.0, 0.2554], ["Si", 0.75, 0.25, 0.2554], ["Si", 0.5, 0.5, 0.2554], ["Si", 0.75, 0.75, 0.2554], ["Si", 0.125, 0.375, 0.2128], ["Si", 0.375, 0.125, 0.2128], ["Si", 0.125, 0.875, 0.2128], ["Si", 0.375, 0.625, 0.2128], ["Si", 0.625, 0.375, 0.2128], ["Si", 0.875, 0.125, 0.2128], ["Si", 0.625, 0.875, 0.2128], ["Si", 0.875, 0.625, 0.2128], ["Si", 0.0, 0.25, 0.1702], ["Si", 0.25, 0.0, 0.1702], ["Si", 0.0, 0.75, 0.1702], ["Si", 0.25, 0.5, 0.1702], ["Si", 0.5, 0.25, 0.1702], ["Si", 0.75, 0.0, 0.1702], ["Si", 0.5, 0.75, 0.1702], ["Si", 0.75, 0.5, 0.1702], ["Si", 0.125, 0.125, 0.1277], ["Si", 0.375, 0.375, 0.1277], ["Si", 0.125, 0.625, 0.1277], ["Si", 0.375, 0.875, 0.1277], ["Si", 0.625, 0.125, 0.1277], ["Si", 0.875, 0.375, 0.1277], ["Si", 0.625, 0.625, 0.1277], ["Si", 0.875, 0.875, 0.1277], ["Si", 0.0017, 0.0007, 0.0843], ["Si", 0.2521, 0.2486, 0.084], ["Si", 0.0003, 0.4986, 0.0839], ["Si", 0.2556, 0.7485, 0.0841], ["Si", 0.4989, 0.9991, 0.0854], ["Si", 0.752, 0.254, 0.0837], ["Si", 0.4996, 0.497, 0.082], ["Si", 0.7538, 0.7506, 0.0872], ["Si", 0.1283, 0.3729, 0.0411], ["Si", 0.363, 0.1076, 0.0426], ["Si", 0.1391, 0.8845, 0.0425], ["Si", 0.3782, 0.6261, 0.0383], ["Si", 0.6301, 0.3749, 0.0375], ["Si", 0.8842, 0.1337, 0.0419], ["Si", 0.6301, 0.8749, 0.0466], ["Si", 0.8817, 0.6379, 0.0431], ["Si", 0.0341, 0.2279, 0.9949], ["Si", 0.2397, 0.0154, 0.9907], ["Si", 0.0331, 0.7407, 0.0002], ["Si", 0.2279, 0.517, 0.9975], ["Si", 0.5822, 0.2472, 0.9767], ["Si", 0.7377, 0.0181, 0.0061], ["Si", 0.5302, 0.7411, 0.0002], ["Si", 0.738, 0.5355, 0.0011], ["O", 0.1811, 0.3492, 0.8674], ["O", 0.6008, 0.9101, 0.715], ["Sc", 0.8028, 0.5588, 0.9026], ["O", 0.6205, 0.4391, 0.6256], ["Sn", 0.9588, 0.9212, 0.5289], ["Sc", 0.7386, 0.2367, 0.5405], ["O", 0.3437, 0.0719, 0.5441], ["O", 0.8962, 0.4025, 0.8765], ["O", 0.8722, 0.8612, 0.4404], ["O", 0.9946, 0.0386, 0.4727], ["Sc", 0.5754, 0.5379, 0.6823], ["Sn", 0.8214, 0.5208, 0.7372], ["Sc", 0.1791, 0.0765, 0.5799], ["O", 0.5845, 0.9604, 0.6269], ["O", 0.7767, 0.744, 0.9026], ["Sn", 0.0234, 0.2768, 0.8901], ["O", 0.4726, 0.4273, 0.717], ["Sn", 0.3974, 0.846, 0.9099], ["Sn", 0.0113, 0.5776, 0.6482], ["Sc", 0.2925, 0.7354, 0.6936], ["O", 0.5109, 0.9627, 0.8795], ["Sn", 0.5179, 0.2912, 0.8963], ["O", 0.6285, 0.1115, 0.9913], ["Sc", 0.7875, 0.7716, 0.6765], ["Sc", 0.5749, 0.2602, 0.728], ["Sc", 0.8751, 0.8977, 0.9166], ["O", 0.4259, 0.4472, 0.8847], ["Sn", 0.7684, 0.5298, 0.6003], ["O", 0.1797, 0.3537, 0.7722], ["O", 0.2602, 0.7751, 0.473], ["O", 0.8953, 0.1888, 0.6335], ["O", 0.7955, 0.0773, 0.5632], ["O", 0.9272, 0.9773, 0.8007], ["Sc", 0.9985, 0.3157, 0.5971], ["O", 0.6022, 0.3748, 0.5294], ["O", 0.4465, 0.9586, 0.4708], ["O", 0.2706, 0.6409, 0.7457], ["O", 0.6267, 0.1091, 0.4461], ["Sc", 0.6487, 0.5431, 0.4995], ["O", 0.3938, 0.1693, 0.7761], ["O", 0.8988, 0.2403, 0.8119], ["O", 0.0805, 0.5851, 0.8922], ["O", 0.5804, 0.1881, 0.5833], ["Sn", 0.5056, 0.3675, 0.5822], ["O", 0.1613, 0.8888, 0.7825], ["O", 0.6619, 0.4841, 0.8679], ["Sn", 0.0212, 0.0711, 0.6648], ["Sn", 0.2921, 0.2796, 0.8185], ["Sc", 0.2803, 0.5064, 0.6296], ["O", 0.0135, 0.7976, 0.9525], ["O", 0.0268, 0.0977, 0.8816], ["O", 0.3053, 0.6175, 0.8416], ["O", 0.6446, 0.2231, 0.8478], ["Sn", 0.2546, 0.516, 0.8944], ["Sc", 0.3191, 0.9022, 0.5116], ["O", 0.7378, 0.6716, 0.4681], ["Sn", 0.1272, 0.7571, 0.9025], ["O", 0.1329, 0.1186, 0.9832], ["Sn", 0.9228, 0.7803, 0.7892], ["O", 0.9934, 0.2873, 0.9508], ["O", 0.8119, 0.5053, 0.9592], ["O", 0.9291, 0.1361, 0.7163], ["Sc", 0.4775, 0.9982, 0.6795], ["O", 0.343, 0.0641, 0.6298], ["O", 0.8101, 0.8468, 0.7391], ["O", 0.3986, 0.1919, 0.8606], ["O", 0.2424, 0.868, 0.8647], ["O", 0.3915, 0.9345, 0.7951], ["Sn", 0.7647, 0.36, 0.8344], ["O", 0.839, 0.9512, 0.6629], ["O", 0.6888, 0.154, 0.7642], ["O", 0.4173, 0.6427, 0.6576], ["O", 0.1617, 0.1321, 0.8028], ["O", 0.6878, 0.1587, 0.6812], ["O", 0.0855, 0.9661, 0.6212], ["O", 0.8146, 0.2199, 0.4826], ["O", 0.5144, 0.7238, 0.8745], ["O", 0.7417, 0.4808, 0.7898], ["Sc", 0.8342, 0.2883, 0.684], ["O", 0.1715, 0.6575, 0.6564], ["O", 0.4118, 0.5408, 0.5811], ["Sn", 0.2873, 0.2256, 0.6655], ["O", 0.9409, 0.3792, 0.73], ["O", 0.989, 0.4048, 0.4646], ["O", 0.1225, 0.6236, 0.992], ["O", 0.8366, 0.384, 0.5653], ["O", 0.8109, 0.9546, 0.969], ["O", 0.6548, 0.6196, 0.5579], ["O", 0.7021, 0.4039, 0.706], ["Sc", 0.7456, 0.0684, 0.6225], ["O", 0.8849, 0.6709, 0.6159], ["Sn", 0.6566, 0.8388, 0.8633], ["O", 0.3577, 0.331, 0.6163], ["Sn", 0.631, 0.7942, 0.7649], ["O", 0.3625, 0.373, 0.4377], ["O", 0.6805, 0.6501, 0.7215], ["O", 0.3323, 0.9111, 0.7074], ["Sn", 0.5147, 0.6916, 0.5958], ["O", 0.4409, 0.1724, 0.6957], ["O", 0.6276, 0.6314, 0.9883], ["Sc", 0.7616, 0.0291, 0.7229], ["O", 0.1296, 0.2093, 0.6325], ["O", 0.5019, 0.8237, 0.9603], ["O", 0.1154, 0.6091, 0.4403], ["O", 0.5032, 0.5498, 0.4668], ["O", 0.278, 0.9475, 0.9484], ["O", 0.4406, 0.8411, 0.5665], ["O", 0.7406, 0.7401, 0.8146], ["Sn", 0.31, 0.4608, 0.7444], ["Sc", 0.3107, 0.7625, 0.8031], ["Sc", 0.0232, 0.2317, 0.488], ["Sn", 0.4707, 0.0316, 0.5845], ["O", 0.4033, 0.4216, 0.7991], ["O", 0.2452, 0.4043, 0.6858], ["O", 0.1075, 0.4702, 0.6074], ["O", 0.7709, 0.9846, 0.8749], ["O", 0.1465, 0.9426, 0.5371], ["O", 0.4881, 0.698, 0.7868], ["O", 0.4487, 0.2376, 0.954], ["O", 0.6402, 0.9498, 0.8062], ["O", 0.6915, 0.3364, 0.4248], ["O", 0.0597, 0.2098, 0.5493], ["Sc", 0.0246, 0.2436, 0.7626], ["O", 0.2559, 0.4524, 0.9535], ["O", 0.0017, 0.848, 0.8687], ["O", 0.1845, 0.2144, 0.4613], ["O", 0.9188, 0.6396, 0.7], ["O", 0.2894, 0.6964, 0.9247], ["O", 0.6615, 0.3, 0.9367], ["O", 0.1753, 0.1251, 0.7102], ["Sc", 0.4932, 0.0613, 0.8234], ["Sn", 0.0912, 0.9826, 0.8355], ["Sc", 0.4953, 0.5665, 0.8381], ["O", 0.6535, 0.6788, 0.639], ["Sn", 0.2729, 0.0268, 0.7565], ["Sc", 0.7836, 0.0802, 0.8209], ["O", 0.8871, 0.4353, 0.6443]]}, "structure_after_r2scan": {"lattice_angstrom": [[10.88, 0.0, 0.0], [0.0, 10.88, 0.0], [0.0, 0.0, 31.953]], "sites_fractional": [["Si", 0.9642, 0.9754, 0.4289], ["Si", 0.2645, 0.2702, 0.4246], ["Si", 0.0257, 0.4978, 0.4276], ["Si", 0.2114, 0.7264, 0.4307], ["Si", 0.5166, 0.0229, 0.4278], ["Si", 0.7441, 0.2069, 0.4383], ["Si", 0.4543, 0.491, 0.4255], ["Si", 0.7759, 0.7483, 0.4297], ["Si", 0.1275, 0.3726, 0.3776], ["Si", 0.377, 0.1277, 0.3816], ["Si", 0.1165, 0.875, 0.3871], ["Si", 0.3569, 0.6346, 0.384], ["Si", 0.6108, 0.3955, 0.3852], ["Si", 0.8665, 0.1199, 0.3846], ["Si", 0.6244, 0.8674, 0.3868], ["Si", 0.8824, 0.6143, 0.383], ["Si", 0.9942, 0.2446, 0.3414], ["Si", 0.2469, 0.9971, 0.3428], ["Si", 0.0006, 0.7492, 0.3417], ["Si", 0.2502, 0.5031, 0.3392], ["Si", 0.5033, 0.2535, 0.3413], ["Si", 0.7445, 0.9943, 0.3418], ["Si", 0.497, 0.7492, 0.3427], ["Si", 0.7487, 0.5004, 0.341], ["Si", 0.125, 0.125, 0.2979], ["Si", 0.375, 0.375, 0.2979], ["Si", 0.125, 0.625, 0.2979], ["Si", 0.375, 0.875, 0.2979], ["Si", 0.625, 0.125, 0.2979], ["Si", 0.875, 0.375, 0.2979], ["Si", 0.625, 0.625, 0.2979], ["Si", 0.875, 0.875, 0.2979], ["Si", 0.0, 0.0, 0.2554], ["Si", 0.25, 0.25, 0.2554], ["Si", 0.0, 0.5, 0.2554], ["Si", 0.25, 0.75, 0.2554], ["Si", 0.5, 0.0, 0.2554], ["Si", 0.75, 0.25, 0.2554], ["Si", 0.5, 0.5, 0.2554], ["Si", 0.75, 0.75, 0.2554], ["Si", 0.125, 0.375, 0.2128], ["Si", 0.375, 0.125, 0.2128], ["Si", 0.125, 0.875, 0.2128], ["Si", 0.375, 0.625, 0.2128], ["Si", 0.625, 0.375, 0.2128], ["Si", 0.875, 0.125, 0.2128], ["Si", 0.625, 0.875, 0.2128], ["Si", 0.875, 0.625, 0.2128], ["Si", 0.0, 0.25, 0.1702], ["Si", 0.25, 0.0, 0.1702], ["Si", 0.0, 0.75, 0.1702], ["Si", 0.25, 0.5, 0.1702], ["Si", 0.5, 0.25, 0.1702], ["Si", 0.75, 0.0, 0.1702], ["Si", 0.5, 0.75, 0.1702], ["Si", 0.75, 0.5, 0.1702], ["Si", 0.125, 0.125, 0.1277], ["Si", 0.375, 0.375, 0.1277], ["Si", 0.125, 0.625, 0.1277], ["Si", 0.375, 0.875, 0.1277], ["Si", 0.625, 0.125, 0.1277], ["Si", 0.875, 0.375, 0.1277], ["Si", 0.625, 0.625, 0.1277], ["Si", 0.875, 0.875, 0.1277], ["Si", 0.002, 0.0005, 0.0846], ["Si", 0.2519, 0.2488, 0.0842], ["Si", 0.0005, 0.4983, 0.0847], ["Si", 0.2568, 0.7472, 0.0842], ["Si", 0.5014, 0.9972, 0.0854], ["Si", 0.7531, 0.2525, 0.0836], ["Si", 0.5005, 0.4961, 0.0823], ["Si", 0.7524, 0.7528, 0.0874], ["Si", 0.1253, 0.3705, 0.0419], ["Si", 0.3633, 0.1053, 0.0434], ["Si", 0.1387, 0.8829, 0.0435], ["Si", 0.3784, 0.6236, 0.0386], ["Si", 0.6316, 0.375, 0.0381], ["Si", 0.8833, 0.1297, 0.0417], ["Si", 0.6294, 0.8748, 0.0454], ["Si", 0.8824, 0.6391, 0.0448], ["Si", 0.0323, 0.2246, 0.9967], ["Si", 0.2385, 0.0138, 0.9918], ["Si", 0.0336, 0.7373, 0.0019], ["Si", 0.2268, 0.5131, 0.9999], ["Si", 0.5879, 0.2533, 0.9757], ["Si", 0.7379, 0.0171, 0.0051], ["Si", 0.5303, 0.7359, 0.001], ["Si", 0.7413, 0.5358, 0.0041], ["O", 0.178, 0.3363, 0.8703], ["O", 0.5951, 0.886, 0.7111], ["Sc", 0.782, 0.5272, 0.9051], ["O", 0.6121, 0.4164, 0.6272], ["Sn", 0.9538, 0.9211, 0.5472], ["Sc", 0.7324, 0.2333, 0.5411], ["O", 0.3329, 0.1094, 0.5437], ["O", 0.8845, 0.3817, 0.8775], ["O", 0.8691, 0.862, 0.4408], ["O", 0.994, 0.0463, 0.4717], ["Sc", 0.5662, 0.5182, 0.684], ["Sn", 0.8196, 0.5106, 0.7367], ["Sc", 0.1748, 0.0943, 0.5766], ["O", 0.5681, 0.9571, 0.6246], ["O", 0.7644, 0.7155, 0.9022], ["Sn", 0.0193, 0.2655, 0.8921], ["O", 0.4668, 0.397, 0.7212], ["Sn", 0.3887, 0.8362, 0.9115], ["Sn", 0.0005, 0.5728, 0.6459], ["Sc", 0.2793, 0.7116, 0.6979], ["O", 0.5011, 0.9488, 0.8799], ["Sn", 0.5301, 0.2993, 0.894], ["O", 0.6346, 0.1172, 0.9901], ["Sc", 0.7642, 0.7613, 0.6802], ["Sc", 0.5603, 0.2361, 0.7283], ["Sc", 0.8616, 0.8688, 0.9177], ["O", 0.4197, 0.4463, 0.888], ["Sn", 0.7525, 0.5244, 0.6028], ["O", 0.1736, 0.3397, 0.7745], ["O", 0.2567, 0.7838, 0.4734], ["O", 0.875, 0.1858, 0.6319], ["O", 0.7943, 0.0697, 0.5636], ["O", 0.9218, 0.9634, 0.8026], ["Sc", 0.984, 0.3143, 0.598], ["O", 0.5942, 0.3638, 0.5298], ["O", 0.4328, 0.9799, 0.4648], ["O", 0.254, 0.6221, 0.7509], ["O", 0.6259, 0.116, 0.4438], ["Sc", 0.6487, 0.5319, 0.5012], ["O", 0.3888, 0.1579, 0.7778], ["O", 0.8966, 0.2205, 0.8087], ["O", 0.0744, 0.5715, 0.8944], ["O", 0.5773, 0.1784, 0.5835], ["Sn", 0.4941, 0.3559, 0.583], ["O", 0.1524, 0.8758, 0.7845], ["O", 0.6419, 0.4485, 0.8638], ["Sn", 0.9916, 0.0575, 0.6585], ["Sn", 0.2862, 0.2676, 0.8201], ["Sc", 0.2758, 0.4874, 0.6336], ["O", 0.0105, 0.7905, 0.9538], ["O", 0.0185, 0.088, 0.8824], ["O", 0.2927, 0.6093, 0.8441], ["O", 0.655, 0.2038, 0.8492], ["Sn", 0.248, 0.5058, 0.8973], ["Sc", 0.3065, 0.9308, 0.5071], ["O", 0.7387, 0.6644, 0.4685], ["Sn", 0.1188, 0.7441, 0.9032], ["O", 0.1325, 0.117, 0.9844], ["Sn", 0.9117, 0.771, 0.7901], ["O", 0.9891, 0.2811, 0.9522], ["O", 0.8184, 0.5055, 0.9624], ["O", 0.9196, 0.1228, 0.7133], ["Sc", 0.4587, 0.9711, 0.6765], ["O", 0.3251, 0.046, 0.6286], ["O", 0.7996, 0.8402, 0.7413], ["O", 0.4096, 0.1961, 0.8604], ["O", 0.2321, 0.8601, 0.8673], ["O", 0.3819, 0.9235, 0.7969], ["Sn", 0.7686, 0.3419, 0.8298], ["O", 0.8232, 0.9431, 0.6615], ["O", 0.6821, 0.1374, 0.7645], ["O", 0.3976, 0.5942, 0.6733], ["O", 0.1613, 0.1174, 0.8061], ["O", 0.6762, 0.1503, 0.6817], ["O", 0.0447, 0.9658, 0.6091], ["O", 0.8116, 0.2228, 0.4832], ["O", 0.5035, 0.7096, 0.8763], ["O", 0.7889, 0.4892, 0.7959], ["Sc", 0.8227, 0.281, 0.6842], ["O", 0.1615, 0.6457, 0.6576], ["O", 0.3982, 0.5167, 0.5838], ["Sn", 0.2741, 0.2045, 0.6676], ["O", 0.9374, 0.366, 0.7289], ["O", 0.9867, 0.4055, 0.4638], ["O", 0.1223, 0.6204, 0.9937], ["O", 0.8252, 0.3789, 0.5665], ["O", 0.8047, 0.9466, 0.9679], ["O", 0.6439, 0.6067, 0.5582], ["O", 0.6956, 0.3906, 0.7118], ["Sc", 0.7228, 0.065, 0.6213], ["O", 0.8871, 0.6549, 0.6071], ["Sn", 0.6451, 0.8206, 0.8638], ["O", 0.352, 0.3096, 0.6208], ["Sn", 0.6192, 0.7833, 0.7656], ["O", 0.3628, 0.376, 0.4375], ["O", 0.671, 0.6356, 0.7266], ["O", 0.3202, 0.8904, 0.7097], ["Sn", 0.4919, 0.6955, 0.5907], ["O", 0.4278, 0.1409, 0.6969], ["O", 0.6285, 0.6269, 0.9892], ["Sc", 0.7524, 0.0193, 0.7218], ["O", 0.1132, 0.1926, 0.6349], ["O", 0.4992, 0.8151, 0.9604], ["O", 0.1164, 0.6113, 0.4403], ["O", 0.5037, 0.5493, 0.4682], ["O", 0.2774, 0.9455, 0.9499], ["O", 0.4309, 0.8759, 0.5499], ["O", 0.7292, 0.729, 0.815], ["Sn", 0.3035, 0.4444, 0.745], ["Sc", 0.2971, 0.7502, 0.8039], ["Sc", 0.0192, 0.228, 0.4877], ["Sn", 0.4548, 0.0322, 0.5812], ["O", 0.3927, 0.4138, 0.8017], ["O", 0.2341, 0.3801, 0.6891], ["O", 0.1012, 0.4543, 0.6109], ["O", 0.7624, 0.9605, 0.8754], ["O", 0.141, 0.96, 0.5365], ["O", 0.4761, 0.6893, 0.7885], ["O", 0.4582, 0.2404, 0.9511], ["O", 0.6292, 0.9376, 0.8066], ["O", 0.6926, 0.3434, 0.4257], ["O", 0.0502, 0.2177, 0.5492], ["Sc", 0.0246, 0.2292, 0.7591], ["O", 0.2519, 0.4444, 0.9563], ["O", 0.9929, 0.8342, 0.8698], ["O", 0.187, 0.2166, 0.4623], ["O", 0.9062, 0.6334, 0.6985], ["O", 0.2805, 0.6891, 0.9268], ["O", 0.6687, 0.3155, 0.9371], ["O", 0.1659, 0.1136, 0.7147], ["Sc", 0.485, 0.05, 0.8252], ["Sn", 0.0837, 0.9712, 0.8373], ["Sc", 0.4778, 0.5554, 0.8381], ["O", 0.6633, 0.6447, 0.6451], ["Sn", 0.2666, 0.0143, 0.7578], ["Sc", 0.7756, 0.0634, 0.8223], ["O", 0.8757, 0.4293, 0.6459]]}, "definitions": "The barrier for holes is the channel's valence edge less the insulator's, and that for electrons is the insulator's conduction edge less the channel's. By our own rule, the glass's valence edge passes over one filled level for every 20 anions, which in oxides usually puts it 0.2 to 0.7 eV under the highest, and with nitrogen can put it further. Its conduction edge passes over up to as many empty levels that are spread over fewer than ten atoms.", "notes_on_the_results": {"why_null": "Most of this design's stacks have no gap, so charge can cross their interfaces and pin the line-up. The mean barriers are left null, as are those of each stack with no gap."}, "run_times": ["r²SCAN and HSE06 on the channel's crystal in our DFT code (8 atoms): 26 s on 16 vCPUs (Intel Xeon).", "melt, quench and vibrations of the glass with PET-MAD, 6 runs (110 atoms): 2,367 to 4,949 s each on 4 vCPUs (AMD EPYC).", "r²SCAN relaxation of the glass in our DFT code, 6 runs (110 atoms): 185 to 1,303 s each on 16 vCPUs (AMD EPYC, Intel Xeon).", "levels of the glass in our DFT code, once with HSE06 and twice with dielectric-dependent PBE0, 6 runs (110 atoms): 324 to 819 s each on 16 vCPUs (AMD EPYC, Intel Xeon).", "melt and quench of the insulator on the channel with PET-MAD, 10 runs (225 atoms): 967 to 1,393 s each on 16 vCPUs (AMD EPYC).", "r²SCAN relaxation of the stack in our DFT code, 10 runs (225 atoms): 146 to 430 s each on 16 vCPUs (AMD EPYC, Intel Xeon)."]}